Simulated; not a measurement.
{"formula": "BaY2Se3", "space_group": "P-3m1", "property": "Bader charges", "method": {"name": "r²SCAN+rVV10, with Bader's analysis of the density", "program": "our DFT code", "known_error": "In our tests on over 100 crystals, our DFT code's and VASP's mean charges of an element differed by 0.01 e in the median, and by about 0.3 e at most, in perchlorates, where our DFT code's match a calculation with all the electrons."}, "notes": ["Sites are numbered by element in the order of the structure's list, and are given only where an element's atoms differ by 0.05 e or more.", "A Bader charge is not an oxidation state: in a salt it's usually smaller, and in an alloy it also counts how the atoms share the space.", "Our own script averages the atoms' charges, and gives any maximum of the density on a bond between two like atoms of a non-metal or metalloid to those atoms.", "Electrons between the atoms, as in an electride, count as an atom's unless the density has a maximum there."], "structure": {"cell": {"a": 4.183, "c": 10.638}, "sites": [["Ba", "1a", 0, 0, 0], ["Y", "2d", "1/3", "2/3", 0.3501], ["Se", "1b", 0, 0, 0.5], ["Se", "2d", "1/3", "2/3", 0.8002]], "relaxed_in": "r²SCAN+rVV10", "starting_structure": "a calculated one from the Open Quantum Materials Database"}, "values": {"mean_charges_e": {"Ba": 1.23, "Y": 1.75, "Se": -1.58}, "charges_of_unlike_sites_e": {"Se1": -1.68, "Se2": -1.53}, "mean_basin_volumes_Å3": {"Ba": 27.6, "Y": 16.3, "Se": 33.7}}, "ground_state": {"method": "r²SCAN+rVV10", "program": "our DFT code", "energy_above_hull_meV_per_atom": 10, "magnetic_order": "none"}, "run_times": {"this_property": ["Our DFT code, r²SCAN+rVV10 single point with Bader charges (6 atoms, 576 k-points): 17 s on 4 vCPUs (AMD EPYC)."]}}